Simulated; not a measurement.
{"formula": "CsCuNiCl6", "space_group": "C2", "property": "effective masses", "method": {"name": "r²SCAN+U+rVV10 without spin–orbit coupling or phonons, as the bare bands' conductivity masses, averaged over each edge's carriers at 300 K", "program": "The DFT code and BoltzTraP2 26.3.1"}, "notes": ["A carrier's mass is the harmonic mean over directions.", "The distance to the next band is the least at one k-point, among the states within 0.1 eV of the edge.", "A density-of-states mass is that of one band with both spins which would hold as many carriers.", "The moments are held in their order, which a real crystal may have lost at 300 K. Another order, even of nearly the same energy, can halve or double a heavy mass.", "Values are capped at 50 mₑ. A heavier mass is only rough, and the interpolation's noise can make it far too light.", "These masses can depend strongly on the U, and with the same U two codes differed by a quarter in one of our tests. Real carriers in such a crystal may hop as small polarons, which are left out.", "Coordinates of k are in the reciprocal axes of the conventional cell.", "The remaining notes are on the crystal's structure and ground state.", "r²SCAN binds monovalent Cu in halides too weakly against divalent Cu and the metal, by 0.3 to 0.5 eV for each Cu atom in our tests against measurement. So it makes the real CuCl, CuBr and CuI unstable, and halides with less Cu too stable.", "In our tests on five chlorides and bromides, the gap in r²SCAN with a U was up to 1.5 eV too narrow.", "r²SCAN+U+rVV10 can choose the wrong magnetic order, or give one to a crystal that really has none."], "caution": "Some of these results are doubtful; see the notes after them.", "structure": {"cell": {"a": 6.529, "b": 9.957, "c": 7.847, "beta": 95.79}, "sites": [["Cs", "2a", 0, 0, 0], ["Cu", "2b", 0, 0.7128, 0.5], ["Ni", "2b", 0, 0.3649, 0.5], ["Cl", "4c", 0.1314, 0.5526, 0.6705], ["Cl", "4c", 0.1716, 0.2305, 0.7101], ["Cl", "4c", 0.1856, 0.8644, 0.6492]], "relaxed_in": "r²SCAN+U+rVV10 (U = 2.4 eV on Ni)", "starting_structure": "a calculated one from the Alexandria database"}, "values": {"electron_mass_mₑ": 2.7, "electron_masses_by_direction_mₑ": {"along b": 1.0, "at 2° from [101]": 10, "at 13° from [10−1]": 25}, "electron_density_of_states_mass_mₑ": 3.7, "effective_density_of_conduction_states_at_300_K_per_cm3": 1.8e+20, "conduction_bottom_at": "near k = (0, 0.53, 0.49)", "distance_to_the_next_conduction_band_of_its_spin_eV": "over 5", "distance_to_the_conduction_bottom_of_the_other_spin_eV": 0.11, "hole_mass_mₑ": 11, "hole_masses_by_direction_mₑ": {"at 2° from a": 5.6, "along b": 10, "at 2° from the normal to the ab plane": "over 50"}, "hole_density_of_states_mass_mₑ": 8.2, "effective_density_of_valence_states_at_300_K_per_cm3": 5.9e+20, "valence_top_at": "zone-boundary point k = (0, 0, 0.5)", "distance_to_the_next_valence_band_of_its_spin_eV": 0.09, "distance_to_the_valence_top_of_the_other_spin_eV": 0.01}, "ground_state": {"method": "r²SCAN+U+rVV10", "program": "dft", "energy_above_hull_meV_per_atom": 105, "magnetic_order": "ferromagnetic", "kind_of_order_is_decided_in_this_method": false}, "notes_on_the_results": {"notes": ["Electrons, whose edge lies at a point near k = (0, 0.53, 0.49): 1.02 mₑ along b, 10.2 at 2° from [101] and 25.0 at 13° from [10−1], with a harmonic mean of 2.69. Their density-of-states mass, that of one band with both spins which would hold as many carriers as all their valleys do, is 3.71 mₑ. At the edge's own wavevector, the next band of its spin lies 6.01 eV higher. Among the states within 0.1 eV of the edge, that vertical distance falls to about 5.33 eV. The other spin's edge lies about 0.11 eV higher.", "Holes, whose edge lies at the zone-boundary point k = (0, 0, 0.5): 5.62 mₑ at 2° from a, 10.2 along b and 110 at 2° from the normal to the ab plane, with a harmonic mean of 10.5. Their density-of-states mass, that of one band with both spins which would hold as many carriers as all their valleys do, is 8.21 mₑ. At the edge's own wavevector, the next band of its spin lies 0.20 eV lower. Among the states within 0.1 eV of the edge, that vertical distance falls to about 0.09 eV. The other spin's edge lies about 0.01 eV lower.", "The gap of these bands, 0.36 eV, is well under HSE06's, 0.96, but HSE06 can overstate the gaps of such compounds, so either may be the nearer.", "The real crystal may be a metal, without these band edges.", "The remaining notes are on the crystal's structure and ground state.", "The magnetic order is undecided, since the lowest states are too close to rank with confidence.", "The gap depends on the order: in r²SCAN+U+rVV10 and on the same k-points, another state, with opposed spins and no net moment, has a gap that is 0.06 eV wider."], "on_the_method": {"known_error": "We have no test on magnets or on bands as narrow as its holes', whose masses depend strongly on the functional and the U, and whose real carriers often hop as small polarons."}}, "run_times": {"this_property": ["r²SCAN+U+rVV10 single point with band energies, 6 runs (9 atoms, 192 k-points, spin-polarised): from 22 s (bands at 72 k-points) to 89 s (bands at 320 k-points) on 16 vCPUs, summing to 4.4 min.", "BoltzTraP2, band interpolation and Boltzmann transport (9 atoms, 11 bands, 593 irreducible k-points): 10 s on 4 vCPUs (AMD EPYC).", "Together these used 71 vCPU-minutes."]}}